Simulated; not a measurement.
{"formula": "AuAsO4", "space_group": "C2/c", "property": "core-level shift in X-ray photoemission", "of": {"line": "O 1s", "reference": "IrO₂, in space group 136"}, "method": {"name": "r²SCAN without spin–orbit coupling, with a core electron taken out of one atom in a supercell of 48 atoms, and the valence electrons relaxed (ΔSCF). Our own script subtracts the reference crystal's result", "program": "VASP 6.6.1, with our DFT code and pydefect 0.10.1 for a charged supercell's images", "known_error": "In our tests on 16 lines of oxides with a gap, 11 shifts were 0.4 to 1.5 eV above the measured ones, by 1.1 on average, and the others, which were Ti's and those of the narrow-gap Bi₂O₂Se, were up to 0.8 below them."}, "notes": ["The hole leaves the supercell charged. The screening part includes a correction of +0.58 eV for its periodic images, with the electrons' permittivity of 3.4 to 4.5 that our DFT code gives in r²SCAN.", "Counted from the valence band's top, as the known error's measurements of such crystals are too, a shift tells as much of that top as of the atom's charge. Counted from the Fermi level, as most spectra are, the line would lie higher by up to that top's real distance from the conduction band. The top is r²SCAN's, whose error differs between kinds of state, so a small shift between two crystals with unlike tops may be the functional's.", "The sites of O are numbered as the structure lists them, and a value without a site is the mean over its atoms.", "A positive shift is a higher binding energy than the reference's. The initial-state part is from the level's depth in the ground state, and the screening part is positive where the hole is screened less well than in the reference. Satellites, vibrations and surfaces are left out.", "The level's depth is from the crystal's own cell, and the screening part from two runs of the supercell with the same settings, with the hole and without. There the hole's atom is a species of its own, and the others may have softer PAW files.", "The reference was calculated at its measured structure.", "The remaining notes are on the crystal's structure and ground state.", "In our tests on compounds of Rh, Ir, Pd, Pt or Au with oxygen or a halogen, the gap in r²SCAN was typically 30 to 50% narrower than HSE06's, which may itself be too wide."], "structure": {"cell": {"a": 8.031, "b": 5.879, "c": 7.849, "beta": 96.33}, "sites": [["Au", "4c", 0.25, 0.25, 0], ["As", "4e", 0, 0.0658, 0.25], ["O", "8f", 0.0212, 0.2291, 0.0743], ["O", "8f", 0.1808, 0.0861, 0.7826]], "relaxed_in": "r²SCAN", "starting_structure": "a calculated one from the Materials Project"}, "values": {"binding_energy_from_the_valence_band_top_eV": 529.36, "binding_energy_shift_eV": -0.64, "initial_state_part_eV": -2.2, "screening_part_eV": 1.56, "binding_energy_from_the_valence_band_top_by_site_eV": {"O1": 529.35, "O2": 529.38}, "binding_energy_shift_by_site_eV": {"O1": -0.65, "O2": -0.62}, "initial_state_part_by_site_eV": {"O1": -2.21, "O2": -2.2}, "screening_part_by_site_eV": {"O1": 1.56, "O2": 1.57}, "counted_from": "the valence band's top", "reference_counted_from": "the Fermi level"}, "ground_state": {"method": "r²SCAN", "program": "our DFT code", "energy_above_hull_meV_per_atom": 0, "magnetic_order": "none"}, "run_times": {"this_property": ["Our DFT code, r²SCAN DFPT permittivity and Born charges with their ground state (12 atoms, 100 k-points, further k-points of its own for the field's response): 15 s on 16 vCPUs (AMD EPYC).", "pydefect, image-charge correction: 2 s on 4 vCPUs (AMD EPYC).", "Its runs, timed or not, include those on its reference."]}}